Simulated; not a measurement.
{"formula": "GeSe", "space_group": "Pnma", "property": "barrier to an ion's migration", "of": {"ion": "Se", "charge": -2, "mechanism": "vacancy", "path": "the easiest that leads in all three directions"}, "method": {"name": "r²SCAN+rVV10 in a supercell, on paths from nudged elastic bands in the learned potential PET-MAD", "program": "The DFT code, with UPET 0.3.1 and ASE 3.30 for the paths", "known_error": "For doubly charged ions in crystals without moments we have compared only four barriers with measurements, which plain r²SCAN missed by 0.1 to 0.3 eV, three of them too low."}, "notes": ["The barrier is the least energy, above the lowest form of one isolated vacancy, at which the hops that were found join into one network in three directions. The energy to make the vacancy, its binding to other defects, and zero-point motion are left out.", "The potential's own values come from structures that the learned potential PET-MAD relaxed and DFT didn't. The potential was trained on r²SCAN, and has no notion of charge.", "The search follows a limited number of forms and hops, and can miss a lower path.", "Fixed settings of the search for hops, unless a run says otherwise: BFGS relaxes the defect's forms to 0.015 eV/Å or for 150 steps, whichever comes first. A band starts with 5 to 9 images between its ends, and has springs of 1 eV/Å² and the improved tangent. FIRE moves it to 0.3 eV/Å or for 25 steps, and then, with its top image climbing and looser limits for the others, to 0.04 eV/Å or for 80 steps. A band that passes a resting place is split there. A top image that hasn't settled is then moved on its own, by BFGS. A hop is given up if its ends relax to other places, if over 0.12 eV/Å is left on its top image, or if an atom jumps over 2.2 Å between images. In a larger cell BFGS relaxes each form and saddle to 0.01 eV/Å or for 110 steps, with a saddle kept from moving along its band. Any band still running 120 minutes into the search is stopped, and so is any relaxation at 180 minutes.", "Fixed settings of DFT's correction of a hop: it takes up to 10 quasi-Newton steps, which start from the potential's force constants and move no atom over 0.2 Å. They end once the next is predicted to change the energy by under 0.02 eV, or 0.06 after the last that is allowed, and that change is added. A saddle whose first forces reach 0.15 eV/Å (rms) is also tested by a step off it, if any step is left.", "The remaining notes are on the crystal's structure and ground state.", "A real form can lie above another if it is made at high pressure or temperature. DFT can also misrank two forms, as r²SCAN puts rutile above anatase, and hcp Co above bcc."], "caution": "Some of these results are doubtful; see the notes after them.", "structure": {"cell": {"a": 10.957, "b": 3.798, "c": 4.547}, "sites": [["Ge", "4c", 0.1242, 0.25, 0.1164], ["Se", "4c", 0.3518, 0.25, 0.9896]], "relaxed_in": "r²SCAN+rVV10", "starting_structure": "a measured one from the Crystallography Open Database"}, "values": {"barrier_in_all_three_directions_eV": 1.07, "hops_calculated_in_DFT": [{"between": "two Se sites", "length_Å": 3.76, "saddle_above_the_lowest_form_eV": 1.07}], "neighbours_of_the_moving_ion": {"at_the_limiting_saddle": "3 Ge at 2.51 to 2.66 Å and 2 Se at 3.37 to 3.69 Å", "nearest_other_atom_there": "Ge at 3.55 Å", "nearest_Ge_there_had_they_not_moved": "2.19 to 2.75 Å", "nearest_Ge_when_it_is_on_its_lattice_site": "3 at 2.56 Å"}, "by_the_learned_potential_alone": {"barrier_in_all_three_directions_without_size_correction_eV": null, "energies_along_the_limiting_hop_without_size_correction_eV": [0.01, 0.13, 0.43, 0.92, 1.11, 0.77, 0.38, 0.12, 0.02], "limiting_hop_bows_by_Å": 0.6}}, "ground_state": {"method": "r²SCAN+rVV10", "program": "dft", "energy_above_hull_meV_per_atom": 29, "magnetic_order": "none"}, "notes_on_the_results": {"notes": ["The supercell has 64 atoms and repeats every 11.8 Å, with the crystal's lattice held. The vacancy is made by removing Se²⁻, against a uniform background charge, so no polaron goes with it. Se has covalent bonds here, so a real vacancy may take a lower charge.", "The path passes a resting place that DFT didn't calculate, and that the potential, on a structure that it alone relaxed, puts within 0.10 eV of the lowest form. If DFT had it lower than that form, the barrier would be higher by the difference. The path also needs 1 other kind of hop, with a lower saddle, which this calculation left to the potential.", "The barrier isn't corrected for the strain between the defect and its periodic copies, which is often worth 0.1 eV. The potential's correction, from a cell of 320 atoms (20.8 Å), wasn't applied, since its energies, on structures that it relaxed and DFT didn't, shift there against each other by up to 0.48 eV, which is more than strain would explain, so the cell's size may matter more than usual. By a sum over point charges, the charge's interaction with its copies makes the barrier too high by about 0.4 eV divided by the static permittivity, which wasn't calculated.", "On the potential's vacancy and saddle, r²SCAN+rVV10 found forces of 0.09 eV/Å (rms). Relaxing them in r²SCAN+rVV10 moved atoms by up to 0.10 Å. That took 1 step for the vacancy and 1 step for the saddle.", "The easiest path, which crosses the crystal in the bc plane, takes 0.70 eV with a size correction, by a calculation that rests partly on structures which only the potential relaxed.", "The potential's own barrier has no value, since the top of a hop that may decide the barrier changes from 1.11 to 1.59 eV between supercells of 64 and 320 atoms. Taken as they stand, its energies give 1.11 eV in this supercell. To the potential this lattice is squeezed, with a mean pressure of 0.9 GPa, which can shift its own values.", "In the supercell the potential has 0.54 eV for the saddle that limits its own easiest path, and on the same structures, with no atom moved, a second potential, PET-OMat, has 0.58 eV.", "The remaining notes are on the crystal's structure and ground state.", "The crystal lies 29 meV per atom above another structure of this formula, one from Alexandria in space group R-3m.", "At its size, the gap in r²SCAN+rVV10 is typically 20 to 40% too narrow, by our tests, and can be under half the real one."]}, "run_times": {"this_property": ["The learned potential PET-MAD, relaxations and nudged elastic bands for a vacancy's hops (63 atoms, at least 4 paths, minima and saddles relaxed again with 319 atoms): 3.5 min on 16 vCPUs (AMD EPYC).", "The learned potential PET-MAD, finite-difference Hessian to precondition DFT's steps, 2 runs (63 atoms): 35 to 45 s each on 4 vCPUs (AMD EPYC).", "r²SCAN+rVV10 single point, 4 runs (63 atoms, 1 k-point, charged cell): 43 s to 1.9 min each on 4 vCPUs (Intel Xeon), summing to 5.2 min.", "Together these used 83 vCPU-minutes."]}}